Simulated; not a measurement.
{"formula": "MgCdTe2", "space_group": "P3m1", "property": "Seebeck coefficient against doping and temperature", "of": {"carriers": "electrons"}, "method": {"name": "Boltzmann equation at a constant relaxation time, on HSE06's bands with spin–orbit coupling, as our own script fitted them to its levels and r²SCAN's", "program": "The DFT code and BoltzTraP2 26.3.1"}, "notes": ["BoltzTraP2 interpolated the bands from 96 k-points that symmetry leaves distinct, and misses further points near the edges by about 1 meV.", "Each mass is that of one parabolic band with as many electrons and the same conductivity or Seebeck coefficient.", "The values without an axis are for grains of all orientations side by side.", "While one sign of carrier conducts, the coefficient depends on how the relaxation time changes with energy, and not on its length. The second set of values has scattering in proportion to the density of states, which in doped crystals missed measurements by more, nearly always falling short, and sometimes had the wrong sign.", "The highest power factor is sought among the dopings of 10¹⁷ to 10²¹ per cm³ that give the coefficient the carriers' own sign, and leave the Fermi level within 0.5 eV of the gap.", "Doping only moves the Fermi level in the static crystal's bands, which is crude at 10²¹ per cm³. Phonon drag and polarons are left out, and whether the crystal can be so doped or so heated isn't calculated.", "The remaining notes are on the crystal's structure and ground state.", "The gap in r²SCAN+rVV10 is typically 20 to 30% too narrow, by our tests.", "With spin–orbit coupling a gap in r²SCAN+rVV10 is usually too narrow, so it needn't be nearer the real one than the gap without."], "caution": "Some of these results are doubtful; see the notes after them.", "values": {"net_doping_per_cm3": [1e+18, 1e+19, 1e+20, 1e+21], "seebeck_coefficient_microvolt_per_K": {"300 K": [-248, -90, -24, null], "600 K": [-338, -157, -48, null], "900 K": [-394, -206, -74, null]}, "seebeck_coefficient_with_scattering_by_density_of_states_microvolt_per_K": {"300 K": [-201, -56, -5, null], "600 K": [-284, -108, -12, null], "900 K": [-334, -149, -22, null]}, "seebeck_coefficient_by_axis_microvolt_per_K": {"a": {"300 K": [-249, -91, -25, null], "600 K": [-339, -158, -50, null], "900 K": [-395, -208, -77, null]}, "c": {"300 K": [-247, -89, -22, null], "600 K": [-336, -155, -44, null], "900 K": [-391, -203, -68, null]}}, "conductivity_over_relaxation_time_1e18_per_ohm_m_s": {"300 K": [0.18, 1.7, 12, null], "600 K": [0.17, 1.6, 12, null], "900 K": [0.16, 1.5, 12, null]}, "conductivity_over_relaxation_time_by_axis_1e18_per_ohm_m_s": {"a": {"300 K": [0.19, 1.8, 13, null], "600 K": [0.18, 1.7, 13, null], "900 K": [0.17, 1.6, 13, null]}, "c": {"300 K": [0.17, 1.6, 11, null], "600 K": [0.16, 1.5, 10, null], "900 K": [0.14, 1.4, 9.9, null]}}, "fermi_level_above_the_conduction_band_bottom_eV": {"300 K": [0.0, 0.11, 0.43, null], "600 K": [-0.07, 0.08, 0.42, null], "900 K": [-0.16, 0.04, 0.41, null]}, "conductivity_mass_in_electron_masses": {"300 K": [0.15, 0.16, 0.23, null], "600 K": [0.16, 0.17, 0.23, null], "900 K": [0.18, 0.18, 0.24, null]}, "seebeck_mass_in_electron_masses": {"300 K": [0.14, 0.15, 0.17, null], "600 K": [0.15, 0.15, 0.17, null], "900 K": [0.15, 0.16, 0.18, null]}, "highest_power_factor_over_relaxation_time_1e10_W_per_m_K2_s": {"300 K": 1.5, "600 K": 4.1, "900 K": 7.4}, "doping_at_that_power_factor_per_cm3": {"300 K": 5e+18, "600 K": 1e+19, "900 K": 3e+19}, "seebeck_coefficient_at_that_power_factor_microvolt_per_K": {"300 K": -134, "600 K": -135, "900 K": -137}, "gap_of_these_bands_eV": 1.94}, "structure": {"cell": {"a": 4.584, "c": 7.483}, "sites": [["Mg", "1a", 0, 0, 0], ["Cd", "1b", "1/3", "2/3", 0.4951], ["Te", "1a", 0, 0, 0.6266], ["Te", "1b", "1/3", "2/3", 0.1175]], "relaxed_in": "r²SCAN+rVV10", "starting_structure": "a calculated one from the Alexandria database"}, "ground_state": {"method": "r²SCAN+rVV10", "program": "dft", "energy_above_hull_meV_per_atom": 4, "magnetic_order": "none"}, "notes_on_the_results": {"notes": ["The bands are r²SCAN's, corrected by a fit to HSE06's own levels at 54 k-points. Near the edges the fit misses a point that is left out of it by about 1 meV, on average.", "The bands have a gap of 1.94 eV, against a gap of 1.64 eV in r²SCAN with spin–orbit coupling.", "Within 0.3 eV of their bottom, the conduction bands have minima at Γ (one valley).", "A null Seebeck coefficient at one doping is where the Fermi level would lie over 0.5 eV beyond the gap, which wasn't calculated."], "on_the_method": {"known_error": "In our only tests with gaps over 1 eV in r²SCAN, on three oxides and TiCoSb, whose gaps reach 2.2 eV, it fell short of all 14 measured coefficients, typically by a third."}}, "run_times": {"this_property": ["r²SCAN single point, 2 runs (4 atoms): 5 s (75 k-points) and 7 s (320 k-points) on 4 vCPUs (AMD EPYC).", "r²SCAN single point with band energies, 2 runs (4 atoms, 75 k-points): 5 s (bands at 7 k-points) and 9 s (bands at 68 k-points) on 4 vCPUs (AMD EPYC).", "r²SCAN+SOC single point with band energies, 5 runs (4 atoms, 75 k-points): from 11 s (bands at 9 k-points) to 27 s (bands at 47 k-points) on 4 vCPUs (AMD EPYC), summing to 89 s.", "Gaussian-process model of a hybrid's correction to the bands, 3 runs: 1 to 2 s each on 4 vCPUs (Intel Xeon), summing to 4 s.", "HSE06+SOC single point with band energies, 2 runs (4 atoms, 48 k-points, light settings): 94 s (bands at 20 k-points) and 1.7 min (bands at 25 k-points) on 16 vCPUs (AMD EPYC).", "BoltzTraP2, band interpolation and Boltzmann transport (4 atoms, 12 bands, 96 irreducible k-points): 17 s on 4 vCPUs (Intel Xeon).", "BoltzTraP2, band interpolation and search for valleys (4 atoms, 12 bands, 96 irreducible k-points): 12 s on 4 vCPUs (Intel Xeon).", "Together these used 62 vCPU-minutes."]}}